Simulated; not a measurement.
{"formula": "K2Ni3PdF12", "space_group": "R-3m", "property": "effective masses", "method": {"name": "r²SCAN+U without spin–orbit coupling or phonons, as the bare bands' conductivity masses, averaged over each edge's carriers at 300 K", "program": "The DFT code and BoltzTraP2 26.3.1"}, "notes": ["A carrier's mass is the harmonic mean over directions.", "The distance to the next band is the least at one k-point, among the states within 0.1 eV of the edge.", "The masses are averaged over magnetic domains.", "A density-of-states mass is that of one band with both spins which would hold as many carriers.", "The moments are held in their order, which a real crystal may have lost at 300 K. Another order, even of nearly the same energy, can halve or double a heavy mass.", "Values are capped at 50 mₑ. A heavier mass is only rough, and the interpolation's noise can make it far too light.", "These masses can depend strongly on the U, and with the same U two codes differed by a quarter in one of our tests. Real carriers in such a crystal may hop as small polarons, which are left out.", "Coordinates of k are in the reciprocal axes of the conventional cell.", "The remaining notes are on the crystal's structure and ground state.", "In our tests on five chlorides and bromides, the gap in r²SCAN with a U was up to 1.5 eV too narrow. We have tested no fluoride, whose gap may be several eV too narrow.", "r²SCAN+U can choose the wrong magnetic order, or give one to a crystal that really has none."], "caution": "Some of these results are doubtful; see the notes after them.", "structure": {"cell": {"a": 7.158, "c": 18.211}, "sites": [["K", "6c", 0, 0, 0.4032], ["Ni", "9d", 0.5, 0, 0.5], ["Pd", "3a", 0, 0, 0], ["F", "18h", 0.1305, 0.8695, 0.9429], ["F", "18h", 0.1357, 0.8643, 0.1923]], "relaxed_in": "r²SCAN+U (U = 2.4 eV on Ni)", "starting_structure": "a calculated one from the Alexandria database"}, "values": {"electron_mass_mₑ": 8.3, "electron_masses_by_direction_mₑ": {"in the ab plane": 14, "along c": 4.7}, "electron_density_of_states_mass_mₑ": 13, "effective_density_of_conduction_states_at_300_K_per_cm3": 1.2e+21, "conduction_bottom_at": "zone-boundary point k = (0.5, 0, 0.5)", "distance_to_the_next_conduction_band_of_its_spin_eV": 0.0, "distance_to_the_conduction_bottom_of_the_other_spin_eV": 0.02, "hole_mass_mₑ": 2.9, "hole_masses_by_direction_mₑ": {"in the ab plane": 1.9, "along c": "over 50"}, "hole_density_of_states_mass_mₑ": 2.9, "effective_density_of_valence_states_at_300_K_per_cm3": 1.3e+20, "valence_top_at": "zone-boundary point k = (0, 0, 1.5)", "distance_to_the_next_valence_band_of_its_spin_eV": 0.3, "distance_to_the_valence_top_of_the_other_spin_eV": 0.23}, "ground_state": {"method": "r²SCAN+U", "program": "dft", "energy_above_hull_meV_per_atom": 75, "magnetic_order": "ferrimagnetic", "kind_of_order_is_decided_in_this_method": false}, "notes_on_the_results": {"notes": ["Holes, whose edge lies at the zone-boundary point k = (0, 0, 1.5): 1.94 mₑ in the ab plane and 150 along c, with a harmonic mean of 2.90. Their density-of-states mass, that of one band with both spins which would hold as many carriers as all their valleys do, is 2.93 mₑ. At the edge's own wavevector, the next band of its spin lies 0.38 eV lower. Among the states within 0.1 eV of the edge, that vertical distance falls to about 0.30 eV. The other spin's edge lies about 0.23 eV lower.", "The gap of these bands, 0.94 eV, is well under HSE06's, 1.99, but HSE06 can overstate the gaps of such compounds, so either may be the nearer.", "The remaining notes are on the crystal's structure and ground state.", "The magnetic order is undecided, since the lowest states are too close to rank with confidence."], "on_the_method": {"known_error": "We have no test on magnets or on bands as narrow as its electrons', whose masses depend strongly on the functional and the U, and whose real carriers often hop as small polarons."}}, "run_times": {"this_property": ["r²SCAN+U single point with band energies, 5 runs (18 atoms, 162 k-points, spin-polarised): from 25 s (bands at 68 k-points) to 1.9 min (bands at 320 k-points) on 16 vCPUs (Intel Xeon), summing to 7.3 min.", "BoltzTraP2, band interpolation and Boltzmann transport (18 atoms, 8 bands, 597 irreducible k-points): 6 s on 4 vCPUs (AMD EPYC).", "Together these used 2.0 vCPU-hours."]}}